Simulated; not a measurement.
{"formula": "SrMg6In4", "space_group": "P-6m2", "property": "orbital make-up of the electronic states", "method": {"name": "r²SCAN, with Löwdin's projections of the states", "program": "our DFT code", "known_error": "In our tests on 61 crystals, our DFT code and VASP agreed within 0.05 eV on a centre and 1 point on a share nine times in ten, but another choice of orbitals often changes a share by 10 to 60% of itself, and typically moves a centre by 0.1 eV, or by 0.3 for an early metal's d and 0.7 for a metal's p."}, "notes": ["Our DFT code projects the states on free atoms' orbitals, made orthogonal by Löwdin's method, and our own script averages over energy, so counts and shares are approximate.", "A shell's centre is the mean energy of the middle 80% of its filled states, over all its element's atoms, and its marks are the means around their 10% and 90% points. Its count includes its share of the bonds, so a formally empty shell has one too.", "Energies are from the Fermi level, and states are counted down to −17 eV. A shell may have gaps between its marks, so its centre is a mean and needn't be a level. Weight in a distant band can pull a mark far out, and the centre too.", "Densities of states are of both spins, and are converged to about 5%, except beside narrow peaks and in dips. Those at the Fermi level are averaged over about 0.1 eV, so beside a steep edge they take in its tail.", "The rest of the states lies in shells that aren't named, such as most elements' outer s, or in no orbital, as between the atoms. Most metals' empty p shells aren't projected on, so their neighbours' counts and shares take in part of that weight.", "The empty d shell of Sr is projected on for the shares, and not for the counts.", "The d shell of Sr is wide enough to take in part of the neighbours' states, so its weight at the Fermi level can be too high.", "These states are calculated without spin–orbit coupling, which would split In 5p."], "values": {"filled_shells": {"In 5s": {"electrons_per_atom": 1.6, "centre_eV": -5.73, "lower_mark_eV": -7.8, "upper_mark_eV": -2.3}, "In 5p": {"electrons_per_atom": 3.4, "centre_eV": -2.19, "lower_mark_eV": -5.0, "upper_mark_eV": -0.5}}, "states_at_the_fermi_level_per_eV_per_atom": 0.3, "mean_states_per_eV_per_atom_in_ranges_from_the_fermi_level": {"−1.5 to 0 eV": 0.41, "−0.3 to 0 eV": 0.34, "0 to 0.3 eV": 0.28, "0 to 1.5 eV": 0.38}, "shares_at_the_fermi_level_percent": {"In 5p": 64, "Sr 4d": 10, "In 5s": 6, "the rest": 20}, "states_at_the_fermi_level_per_eV_per_atom_of_its_element": {"Sr 4d": 0.33, "In 5s": 0.052, "In 5p": 0.53}}, "structure": {"cell": {"a": 8.325, "c": 4.645}, "sites": [["Sr", "1a", 0, 0, 0], ["Mg", "3j", 0.5336, 0.4664, 0], ["Mg", "3k", 0.2073, 0.7927, 0.5], ["In", "1c", "1/3", "2/3", 0], ["In", "3k", 0.8004, 0.1996, 0.5]], "relaxed_in": "r²SCAN", "starting_structure": "a calculated one from the Alexandria database"}, "ground_state": {"method": "r²SCAN", "program": "our DFT code", "energy_above_hull_meV_per_atom": 17, "magnetic_order": "none"}, "notes_on_the_results": {"notes": ["Within 1.5 eV of the Fermi level the density of states, per eV and atom and averaged over about 0.1 eV, is highest (0.53) at −1.40 eV. Within 1.5 eV of the Fermi level it is lowest (0.26) at +0.30 eV."]}, "run_times": {"this_property": ["Our DFT code, r²SCAN single point with density of states, 2 runs (11 atoms, 200 k-points, 1,134-point k-mesh for the density of states): 26 to 29 s each on 16 vCPUs (AMD EPYC).", "Of these, the runs added for the analysis of the shells (methods run: r²SCAN) used 6.9 vCPU-minutes.", "Of these, the runs added for the analysis of the Fermi level (methods run: r²SCAN) used 7.7 vCPU-minutes.", "A calculation may also rest on runs that weren't added for it."]}}